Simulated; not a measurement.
{"series": "Bilayers of one compound, of MoSi₂N₄'s type, in which one layer is the mirror image of the other", "what_changes": "the compound", "about": "These values are gathered from the members' own records, and the series may have further members that aren't given here. A pair of members is compared in the methods that have both. The methods disagree on it if two put it in opposite orders, each by more than any stated margin, and it's otherwise too close to tell if one is within that margin. Signs are counted likewise. A percentage is null where the mean size is within the margin. Agreement between methods doesn't show that they're right.", "quantities": [{"quantity": "the size of the change in the potential's step between the two hollow stackings, in mV", "methods_and_checks": ["Plane-wave PAW DFT in VASP, for free-standing layers with static nuclei, each in its method's own structure. Any values in HSE06 or the RPA are instead single points on the r²SCAN+rVV10 structures. Each layer's type of structure is assumed, and it may never have been made in that form. r²SCAN+rVV10's steps are 10% off measured ones in bilayers and 20% in thicker stacks, for BN and dichalcogenides. It puts MoS₂'s above those of WS₂, MoSe₂ and WSe₂, where the one study of all four puts it lowest. Barriers, binding energies and gaps weren't checked against measurements, and the one wall's width that was is 51% too large. "], "members": [{"member": "Two layers of MoSi₂N₄, parallel", "r²SCAN+rVV10": 258.7, "LDA": 271.2, "HSE06-D3(BJ)": 251.1}, {"member": "Two layers of WSi₂N₄, parallel", "r²SCAN+rVV10": 267.2, "LDA": 277.3, "HSE06-D3(BJ)": 258.6}, {"member": "MoSiGeN₄ (N–Ge–N–Mo–N–Si–N from the bottom) on MoSiGeN₄ (N–Si–N–Mo–N–Ge–N from the bottom), parallel", "r²SCAN+rVV10": 179.4, "LDA": 179.9, "HSE06-D3(BJ)": 180.2}, {"member": "MoSiGeN₄ (N–Si–N–Mo–N–Ge–N from the bottom) on MoSiGeN₄ (N–Ge–N–Mo–N–Si–N from the bottom), parallel", "r²SCAN+rVV10": 326.5, "LDA": 340.4, "HSE06-D3(BJ)": 317.6}, {"member": "WSiGeN₄ (N–Ge–N–W–N–Si–N from the bottom) on WSiGeN₄ (N–Si–N–W–N–Ge–N from the bottom), parallel", "r²SCAN+rVV10": 183.8, "LDA": 185.1, "HSE06-D3(BJ)": 184.1}, {"member": "WSiGeN₄ (N–Si–N–W–N–Ge–N from the bottom) on WSiGeN₄ (N–Ge–N–W–N–Si–N from the bottom), parallel", "r²SCAN+rVV10": 315.2, "LDA": 344.5, "HSE06-D3(BJ)": 304.6}, {"member": "Two layers of MoGe₂N₄, parallel", "r²SCAN+rVV10": 240.5, "LDA": 239.3, "HSE06-D3(BJ)": 241.3}, {"member": "Two layers of WGe₂N₄, parallel", "r²SCAN+rVV10": 241.1, "LDA": 248.9, "HSE06-D3(BJ)": 242.2}], "agreement": {"margin": 1.0, "all methods": {"on_each_member's_sign": {"agree": 8, "disagree": 0}, "on_each_pair's_order": {"agree": 26, "disagree": 1, "too_close_to_tell": 1}}, "LDA against r²SCAN+rVV10": {"on_each_member's_sign": {"agree": 8, "disagree": 0}, "on_each_pair's_order": {"agree": 26, "disagree": 1, "too_close_to_tell": 1}, "mean_difference": 9.28, "mean_absolute_difference_as_percent_of_the_mean_size": 3.8, "mean_absolute_difference_in_changes_between_members_as_percent_of_their_mean_size": 17.7}, "HSE06-D3(BJ) against r²SCAN+rVV10": {"on_each_member's_sign": {"agree": 8, "disagree": 0}, "on_each_pair's_order": {"agree": 27, "disagree": 0, "too_close_to_tell": 1}, "mean_difference": -4.09, "mean_absolute_difference_as_percent_of_the_mean_size": 1.9, "mean_absolute_difference_in_changes_between_members_as_percent_of_their_mean_size": 9.3}}}, {"quantity": "the barrier to sliding out of the lower hollow, in meV per cell"}, {"quantity": "the binding energy, in meV/Å²"}, {"quantity": "the spacing in the lower hollow, in Å", "methods_and_checks": ["Plane-wave PAW DFT in VASP, for free-standing layers with static nuclei, each in its method's own structure. Any values in HSE06 or the RPA are instead single points on the r²SCAN+rVV10 structures. Each layer's type of structure is assumed, and it may never have been made in that form. r²SCAN+rVV10's steps are 10% off measured ones in bilayers and 20% in thicker stacks, for BN and dichalcogenides. It puts MoS₂'s above those of WS₂, MoSe₂ and WSe₂, where the one study of all four puts it lowest. Barriers, binding energies and gaps weren't checked against measurements, and the one wall's width that was is 51% too large. "], "members": [{"member": "Two layers of MoSi₂N₄, parallel", "r²SCAN+rVV10": 2.996, "LDA": 2.999}, {"member": "Two layers of WSi₂N₄, parallel", "r²SCAN+rVV10": 2.994, "LDA": 3.004}, {"member": "MoSiGeN₄ (N–Ge–N–Mo–N–Si–N from the bottom) on MoSiGeN₄ (N–Si–N–Mo–N–Ge–N from the bottom), parallel", "r²SCAN+rVV10": 2.852, "LDA": 2.857}, {"member": "MoSiGeN₄ (N–Si–N–Mo–N–Ge–N from the bottom) on MoSiGeN₄ (N–Ge–N–Mo–N–Si–N from the bottom), parallel", "r²SCAN+rVV10": 2.974, "LDA": 2.977}, {"member": "WSiGeN₄ (N–Ge–N–W–N–Si–N from the bottom) on WSiGeN₄ (N–Si–N–W–N–Ge–N from the bottom), parallel", "r²SCAN+rVV10": 2.853, "LDA": 2.861}, {"member": "WSiGeN₄ (N–Si–N–W–N–Ge–N from the bottom) on WSiGeN₄ (N–Ge–N–W–N–Si–N from the bottom), parallel", "r²SCAN+rVV10": 2.998, "LDA": 2.985}, {"member": "Two layers of MoGe₂N₄, parallel", "r²SCAN+rVV10": 2.84, "LDA": 2.847}, {"member": "Two layers of WGe₂N₄, parallel", "r²SCAN+rVV10": 2.846, "LDA": 2.846}], "agreement": {"margin": 0.005, "all methods": {"on_each_member's_sign": {"agree": 8, "disagree": 0}, "on_each_pair's_order": {"agree": 20, "disagree": 0, "too_close_to_tell": 8}}, "LDA against r²SCAN+rVV10": {"on_each_member's_sign": {"agree": 8, "disagree": 0}, "on_each_pair's_order": {"agree": 23, "disagree": 0, "too_close_to_tell": 5}, "mean_difference": 0.00287, "mean_absolute_difference_as_percent_of_the_mean_size": 0.2, "mean_absolute_difference_in_changes_between_members_as_percent_of_their_mean_size": 8.9}}}, {"quantity": "the gap in the hollow that is lower in r²SCAN+rVV10, in eV", "methods_and_checks": ["Plane-wave PAW DFT in VASP, for free-standing layers with static nuclei, each in its method's own structure. Any values in HSE06 or the RPA are instead single points on the r²SCAN+rVV10 structures. Each layer's type of structure is assumed, and it may never have been made in that form. r²SCAN+rVV10's steps are 10% off measured ones in bilayers and 20% in thicker stacks, for BN and dichalcogenides. It puts MoS₂'s above those of WS₂, MoSe₂ and WSe₂, where the one study of all four puts it lowest. Barriers, binding energies and gaps weren't checked against measurements, and the one wall's width that was is 51% too large. "], "members": [{"member": "Two layers of MoSi₂N₄, parallel", "r²SCAN+rVV10": 1.767, "LDA": 1.596, "HSE06": 2.246}, {"member": "Two layers of WSi₂N₄, parallel", "r²SCAN+rVV10": 2.115, "LDA": 1.918, "HSE06": 2.596}, {"member": "MoSiGeN₄ (N–Ge–N–Mo–N–Si–N from the bottom) on MoSiGeN₄ (N–Si–N–Mo–N–Ge–N from the bottom), parallel", "r²SCAN+rVV10": 1.309, "LDA": 1.172, "HSE06": 1.728}, {"member": "MoSiGeN₄ (N–Si–N–Mo–N–Ge–N from the bottom) on MoSiGeN₄ (N–Ge–N–Mo–N–Si–N from the bottom), parallel", "r²SCAN+rVV10": 1.308, "LDA": 1.169, "HSE06": 1.723}, {"member": "WSiGeN₄ (N–Ge–N–W–N–Si–N from the bottom) on WSiGeN₄ (N–Si–N–W–N–Ge–N from the bottom), parallel", "r²SCAN+rVV10": 1.635, "LDA": 1.47, "HSE06": 2.055}, {"member": "WSiGeN₄ (N–Si–N–W–N–Ge–N from the bottom) on WSiGeN₄ (N–Ge–N–W–N–Si–N from the bottom), parallel", "r²SCAN+rVV10": 1.647, "LDA": 1.47, "HSE06": 2.06}, {"member": "Two layers of MoGe₂N₄, parallel", "r²SCAN+rVV10": 0.93, "LDA": 0.823, "HSE06": 1.275}, {"member": "Two layers of WGe₂N₄, parallel", "r²SCAN+rVV10": 1.244, "LDA": 1.109, "HSE06": 1.584}], "agreement": {"margin": 0.02, "all methods": {"on_each_member's_sign": {"agree": 8, "disagree": 0}, "on_each_pair's_order": {"agree": 26, "disagree": 0, "too_close_to_tell": 2}}, "LDA against r²SCAN+rVV10": {"on_each_member's_sign": {"agree": 8, "disagree": 0}, "on_each_pair's_order": {"agree": 26, "disagree": 0, "too_close_to_tell": 2}, "mean_difference": -0.154, "mean_absolute_difference_as_percent_of_the_mean_size": 10.3, "mean_absolute_difference_in_changes_between_members_as_percent_of_their_mean_size": 7.9}, "HSE06 against r²SCAN+rVV10": {"on_each_member's_sign": {"agree": 8, "disagree": 0}, "on_each_pair's_order": {"agree": 26, "disagree": 0, "too_close_to_tell": 2}, "mean_difference": 0.414, "mean_absolute_difference_as_percent_of_the_mean_size": 27.7, "mean_absolute_difference_in_changes_between_members_as_percent_of_their_mean_size": 13.7}}}, {"quantity": "a lone shear wall's width in the continuum model, in nm", "methods_and_checks": ["Plane-wave PAW DFT in VASP, for free-standing layers with static nuclei, each in its method's own structure. Any values in HSE06 or the RPA are instead single points on the r²SCAN+rVV10 structures. Each layer's type of structure is assumed, and it may never have been made in that form. r²SCAN+rVV10's steps are 10% off measured ones in bilayers and 20% in thicker stacks, for BN and dichalcogenides. It puts MoS₂'s above those of WS₂, MoSe₂ and WSe₂, where the one study of all four puts it lowest. Barriers, binding energies and gaps weren't checked against measurements, and the one wall's width that was is 51% too large. "], "members": [{"member": "Two layers of MoSi₂N₄, parallel", "r²SCAN+rVV10": 7.2, "LDA": 7.88}, {"member": "Two layers of WSi₂N₄, parallel", "r²SCAN+rVV10": 7.34, "LDA": 8.01}, {"member": "MoSiGeN₄ (N–Ge–N–Mo–N–Si–N from the bottom) on MoSiGeN₄ (N–Si–N–Mo–N–Ge–N from the bottom), parallel", "r²SCAN+rVV10": 6.37, "LDA": 7.09}, {"member": "MoSiGeN₄ (N–Si–N–Mo–N–Ge–N from the bottom) on MoSiGeN₄ (N–Ge–N–Mo–N–Si–N from the bottom), parallel", "r²SCAN+rVV10": 6.57, "LDA": 7.08}, {"member": "WSiGeN₄ (N–Ge–N–W–N–Si–N from the bottom) on WSiGeN₄ (N–Si–N–W–N–Ge–N from the bottom), parallel", "r²SCAN+rVV10": 6.5, "LDA": 7.22}, {"member": "WSiGeN₄ (N–Si–N–W–N–Ge–N from the bottom) on WSiGeN₄ (N–Ge–N–W–N–Si–N from the bottom), parallel", "r²SCAN+rVV10": 6.72, "LDA": 7.21}, {"member": "Two layers of MoGe₂N₄, parallel", "r²SCAN+rVV10": 5.75, "LDA": 6.32}, {"member": "Two layers of WGe₂N₄, parallel", "r²SCAN+rVV10": 5.89, "LDA": 6.44}], "agreement": {"margin": 0.05, "all methods": {"on_each_member's_sign": {"agree": 8, "disagree": 0}, "on_each_pair's_order": {"agree": 24, "disagree": 4}}, "LDA against r²SCAN+rVV10": {"on_each_member's_sign": {"agree": 8, "disagree": 0}, "on_each_pair's_order": {"agree": 25, "disagree": 1, "too_close_to_tell": 2}, "mean_difference": 0.614, "mean_absolute_difference_as_percent_of_the_mean_size": 9.4, "mean_absolute_difference_in_changes_between_members_as_percent_of_their_mean_size": 16.8}}}]}